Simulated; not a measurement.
{"formula": "CaFe2Al2C", "space_group": "P4/mmm", "property": "magnetic ordering temperature, exchange couplings and magnons", "method": {"name": "r²SCAN linear response, with a classical Monte Carlo", "program": "The DFT code and UppASD 6.0.2"}, "notes": ["The spins are turned slightly, with all the electrons free to relax, and the energy is mapped on E = −Σ J e·e over pairs of unit vectors, so a positive J favours parallel spins.", "The response is on a k-mesh of 500 points, with 132 empty bands and a smearing of 0.1 eV.", "The model leaves out anisotropy, which can hold a collinear order against a small gain.", "The Curie–Weiss temperature is much rougher than an ordering temperature, and can have the wrong sign where couplings compete.", "A coupling's neighbours are the number of such pairs that an atom of its first site has, on average.", "The remaining notes are on the crystal's structure and ground state.", "r²SCAN puts the magnetic metals Cr, Fe and Co too low in energy beside many of their compounds, so one that has been made can seem unstable, most of all where that element is among its competing phases.", "r²SCAN can give a metal moments that are too large, or that the real one lacks, and can choose the wrong order."], "caution": "Some of these results are doubtful; see the notes after them.", "values": {"neel_temperature_K": null, "mean_field_temperature_K": null, "curie_weiss_temperature_K": -389, "model_keeps_the_order": false, "magnon_bandwidth_meV": null, "mean_spins_with_what_they_induce_μB": {"Fe": 1.64}, "chief_couplings": [{"pair": "Fe–Fe", "distance_Å": 2.76, "neighbours": 2, "spins": "opposed", "J_meV": -96.5}, {"pair": "Fe–Fe", "distance_Å": 2.76, "neighbours": 2, "spins": "parallel", "J_meV": 71.6}, {"pair": "Fe–Fe", "distance_Å": 3.9, "neighbours": 2, "spins": "opposed", "J_meV": -22.5}, {"pair": "Fe–Fe", "distance_Å": 3.9, "neighbours": 2, "spins": "opposed", "J_meV": 10.5}, {"pair": "Fe–Fe", "distance_Å": 5.51, "neighbours": 2, "spins": "parallel", "J_meV": -2.5}, {"pair": "Fe–Fe", "distance_Å": 5.51, "neighbours": 2, "spins": "parallel", "J_meV": 2.1}, {"pair": "Fe–Fe", "distance_Å": 6.16, "neighbours": 4, "spins": "parallel", "J_meV": -3.4}, {"pair": "Fe–Fe", "distance_Å": 6.16, "neighbours": 4, "spins": "opposed", "J_meV": -1.0}, {"pair": "Fe–Fe", "distance_Å": 6.37, "neighbours": 4, "spins": "parallel", "J_meV": -1.6}, {"pair": "Fe–Fe", "distance_Å": 6.37, "neighbours": 4, "spins": "opposed", "J_meV": -1.0}, {"pair": "Fe–Fe", "distance_Å": 6.94, "neighbours": 4, "spins": "opposed", "J_meV": -4.2}, {"pair": "Fe–Fe", "distance_Å": 6.94, "neighbours": 4, "spins": "opposed", "J_meV": 2.6}]}, "structure": {"cell": {"a": 3.898, "c": 5.741}, "sites": [["Ca", "1a", 0, 0, 0], ["Fe", "2e", 0, 0.5, 0.5], ["Al", "2h", 0.5, 0.5, 0.2329], ["C", "1b", 0, 0, 0.5]], "relaxed_in": "r²SCAN", "starting_structure": "a calculated one from the Alexandria database"}, "ground_state": {"method": "r²SCAN", "program": "dft", "energy_above_hull_meV_per_atom": 215, "magnetic_order": "antiferromagnetic"}, "notes_on_the_results": {"notes": ["In this calculation it is a metal.", "All of one atom's couplings add up to: Fe +357 meV. In such a sum each counts as positive where it favours this order. The model fades them out between 7 and 14 Å, and each sum is of the faded ones, though the chief couplings are given whole. Pairs that the crystal's symmetry relates have different couplings in this order, which no Heisenberg model on a rigid lattice would give. One cause may be that the order strains the cell, so that the pairs' lengths differ from those listed by up to 0.05 Å. The couplings are therefore averaged for all but the magnons, and then add up to: Fe +43.1 meV. In the model, parallel spins lie 72 meV per spin above this order, with the structure held.", "Cooled in UppASD, the model ends in another collinear order, 18 meV per spin below this order. That gain is 46.1% of the cooled state's energy. In that state the Fe–Fe pairs at 3.90 Å that are opposed in this order have a mean cosine of 0.00, and the Fe–Fe pairs at 6.94 Å that are opposed in this order have a mean cosine of 0.00.", "In a classical Monte Carlo (UppASD) the cooled state orders at 195 K, against 310 K in mean field. Since that state isn't the collinear order that was calculated, neither of its temperatures is given as a value. Couplings from small turns may not hold so far from the calculated order, so they suggest only that turning some spins would lower it.", "The remaining notes are on the crystal's structure and ground state.", "In its magnetic order, a distortion strains the crystal by up to 1.0%, which is averaged out in the structure that is given."]}, "run_times": {"this_property": ["r²SCAN single point (12 atoms, 96 k-points, spin-polarised, light settings): 7 s on 4 vCPUs (AMD EPYC).", "r²SCAN single point with exchange couplings (12 atoms, 500 k-points, spin-polarised): 20 min on 16 vCPUs (AMD EPYC).", "UppASD, classical Heisenberg Monte Carlo temperature scan with the model's ground state and spin waves (4 spins and 544 couplings per cell, supercells of some thousands of spins): 65 s on 16 vCPUs (AMD EPYC).", "Together these used 5.7 vCPU-hours."]}}